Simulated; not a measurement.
{"formula": "C17H15ClCuN2O2", "space_group": "P-1", "property": "electric field gradients and quadrupole couplings", "method": {"name": "r²SCAN+rVV10", "program": "dft", "known_error": "In our tests on 74 crystals, none a known magnet or with a U, 83 quadrupole couplings lay typically 10% from the measured ones, but small ones can be far off, and in four salts with nearly degenerate d orbitals Fe's Mössbauer splittings were mostly 1.6 to 3 times too large."}, "notes": ["The gradients are for atoms at rest. Vzz is the tensor's principal value of largest size. A coupling is the size of eQVzz/h, for the isotope's tabulated quadrupole moment Q (Stone, IAEA, INDC(NDS)-0833, 2021). A site's number counts its element's sites in the structure's order.", "The gradients are those of the magnetic state, whose order, uneven filling of the orbitals or slight distortion can give a site a gradient or an asymmetry that the structure's symmetry forbids. Where it makes a site's atoms differ, the largest is given. An NQR line leaves out the hyperfine field of that order, which would split it.", "Our tests had no ²H, and no ¹⁴N in a molecule. Where water or a CH₃, NH₃ or NH₄ group turns, a measured coupling is an average, and can be far smaller.", "The remaining notes are on the crystal's structure and ground state.", "r²SCAN binds monovalent Cu in oxides too weakly against divalent Cu and the metal, by about 0.1 eV for each Cu atom in our test against measurement. So it makes Cu₂O unstable against CuO and Cu, though the real one is stable. r²SCAN binds monovalent Cu in halides too weakly against divalent Cu and the metal, by 0.3 to 0.5 eV for each Cu atom in our tests against measurement. So it makes the real CuCl, CuBr and CuI unstable, and halides with less Cu too stable.", "Without a U, the gap in r²SCAN+rVV10 of a compound with moments on an open d shell can be several times too narrow.", "r²SCAN+rVV10 can choose the wrong magnetic order, or give one to a crystal that really has none."], "caution": "Some of these results are doubtful; see the notes after them.", "structure": {"cell": {"a": 7.307, "b": 8.948, "c": 11.867, "alpha": 85.41, "beta": 72.03, "gamma": 84.59}, "sites": [["N", "2i", 0.169, 0.407, 0.2914], ["N", "2i", 0.2639, 0.5691, 0.0894], ["H", "2i", 0.0104, 0.0005, 0.3159], ["H", "2i", 0.035, 0.1261, 0.4941], ["H", "2i", 0.0559, 0.0223, 0.0952], ["H", "2i", 0.1399, 0.179, 0.9043], ["H", "2i", 0.1344, 0.3838, 0.4709], ["H", "2i", 0.2584, 0.4182, 0.7929], ["H", "2i", 0.2747, 0.6159, 0.6202], ["H", "2i", 0.3187, 0.9873, 0.7937], ["H", "2i", 0.359, 0.6765, 0.8018], ["H", "2i", 0.3563, 0.7645, 0.9978], ["H", "2i", 0.3914, 0.7873, 0.6064], ["H", "2i", 0.4568, 0.1186, 0.2473], ["H", "2i", 0.4648, 0.9693, 0.8911], ["H", "2i", 0.4802, 0.9284, 0.423], ["H", "2i", 0.4734, 0.3824, 0.4456], ["Cu", "2i", 0.2457, 0.6198, 0.2553], ["C", "2i", 0.0539, 0.1148, 0.3096], ["C", "2i", 0.0676, 0.1822, 0.4067], ["C", "2i", 0.0971, 0.1366, 0.091], ["C", "2i", 0.1005, 0.1954, 0.1987], ["C", "2i", 0.1246, 0.3294, 0.3949], ["C", "2i", 0.1458, 0.2206, 0.9864], ["C", "2i", 0.1575, 0.3423, 0.1949], ["C", "2i", 0.2047, 0.3695, 0.9808], ["C", "2i", 0.2095, 0.4296, 0.0857], ["C", "2i", 0.2612, 0.4611, 0.8755], ["C", "2i", 0.3154, 0.603, 0.8808], ["C", "2i", 0.3145, 0.6538, 0.9898], ["C", "2i", 0.3631, 0.7158, 0.4441], ["C", "2i", 0.389, 0.6836, 0.5645], ["C", "2i", 0.4209, 0.8503, 0.381], ["C", "2i", 0.4372, 0.8807, 0.2611], ["C", "2i", 0.4662, 0.9803, 0.7988], ["O", "2i", 0.2949, 0.6114, 0.4059], ["O", "2i", 0.3816, 0.7997, 0.1963], ["Cl", "2i", 0.0843, 0.2552, 0.6938]], "relaxed_in": "r²SCAN+rVV10", "starting_structure": "a measured one from the Crystallography Open Database"}, "values": {"sites": {"N1": {"Vzz_1e21_V_per_m2": -6.01, "asymmetry": 0.09, "isotope": "14N", "quadrupole_coupling_size_MHz": 2.97, "highest_NQR_line_MHz": 2.29}, "N2": {"Vzz_1e21_V_per_m2": -6.1, "asymmetry": 0.07, "isotope": "14N", "quadrupole_coupling_size_MHz": 3.02, "highest_NQR_line_MHz": 2.32}, "H1": {"Vzz_1e21_V_per_m2": 2.54, "asymmetry": 0.06, "isotope": "2H", "quadrupole_coupling_size_MHz": 0.176, "highest_NQR_line_MHz": 0.134}, "H2": {"Vzz_1e21_V_per_m2": 2.87, "asymmetry": 0.05, "isotope": "2H", "quadrupole_coupling_size_MHz": 0.198, "highest_NQR_line_MHz": 0.151}, "H3": {"Vzz_1e21_V_per_m2": 2.83, "asymmetry": 0.06, "isotope": "2H", "quadrupole_coupling_size_MHz": 0.196, "highest_NQR_line_MHz": 0.15}, "H4": {"Vzz_1e21_V_per_m2": 2.74, "asymmetry": 0.06, "isotope": "2H", "quadrupole_coupling_size_MHz": 0.189, "highest_NQR_line_MHz": 0.145}, "H5": {"Vzz_1e21_V_per_m2": 2.72, "asymmetry": 0.03, "isotope": "2H", "quadrupole_coupling_size_MHz": 0.188, "highest_NQR_line_MHz": 0.142}, "H6": {"Vzz_1e21_V_per_m2": 2.64, "asymmetry": 0.05, "isotope": "2H", "quadrupole_coupling_size_MHz": 0.183, "highest_NQR_line_MHz": 0.139}, "H7": {"Vzz_1e21_V_per_m2": 2.78, "asymmetry": 0.04, "isotope": "2H", "quadrupole_coupling_size_MHz": 0.192, "highest_NQR_line_MHz": 0.146}, "H8": {"Vzz_1e21_V_per_m2": 2.76, "asymmetry": 0.01, "isotope": "2H", "quadrupole_coupling_size_MHz": 0.19, "highest_NQR_line_MHz": 0.143}, "H9": {"Vzz_1e21_V_per_m2": 2.91, "asymmetry": 0.06, "isotope": "2H", "quadrupole_coupling_size_MHz": 0.201, "highest_NQR_line_MHz": 0.154}, "H10": {"Vzz_1e21_V_per_m2": 2.8, "asymmetry": 0.06, "isotope": "2H", "quadrupole_coupling_size_MHz": 0.194, "highest_NQR_line_MHz": 0.148}, "H11": {"Vzz_1e21_V_per_m2": 2.84, "asymmetry": 0.05, "isotope": "2H", "quadrupole_coupling_size_MHz": 0.196, "highest_NQR_line_MHz": 0.149}, "H12": {"Vzz_1e21_V_per_m2": 2.81, "asymmetry": 0.02, "isotope": "2H", "quadrupole_coupling_size_MHz": 0.194, "highest_NQR_line_MHz": 0.147}, "H13": {"Vzz_1e21_V_per_m2": 2.83, "asymmetry": 0.03, "isotope": "2H", "quadrupole_coupling_size_MHz": 0.196, "highest_NQR_line_MHz": 0.149}, "H14": {"Vzz_1e21_V_per_m2": 2.98, "asymmetry": 0.14, "isotope": "2H", "quadrupole_coupling_size_MHz": 0.206, "highest_NQR_line_MHz": 0.162}, "H15": {"Vzz_1e21_V_per_m2": 2.69, "asymmetry": 0.03, "isotope": "2H", "quadrupole_coupling_size_MHz": 0.186, "highest_NQR_line_MHz": 0.141}, "Cu": {"Vzz_1e21_V_per_m2": -12.7, "asymmetry": 0.16, "Vzz_axis": "at 81° to its shortest bond (to O)", "isotope": "63Cu", "quadrupole_coupling_size_MHz": 67.8, "highest_NQR_line_MHz": 34.0}, "C1": {"Vzz_1e21_V_per_m2": 4.08, "asymmetry": 0.22}, "C2": {"Vzz_1e21_V_per_m2": 3.21, "asymmetry": 0.16}, "C3": {"Vzz_1e21_V_per_m2": 2.76, "asymmetry": 0.39}, "C4": {"Vzz_1e21_V_per_m2": 2.85, "asymmetry": 0.17}, "C5": {"Vzz_1e21_V_per_m2": 3.64, "asymmetry": 0.8}, "C6": {"Vzz_1e21_V_per_m2": 3.16, "asymmetry": 0.36}, "C7": {"Vzz_1e21_V_per_m2": -2.22, "asymmetry": 0.88}, "C8": {"Vzz_1e21_V_per_m2": 2.84, "asymmetry": 0.13}, "C9": {"Vzz_1e21_V_per_m2": -2.34, "asymmetry": 0.86}, "C10": {"Vzz_1e21_V_per_m2": 4.18, "asymmetry": 0.18}, "C11": {"Vzz_1e21_V_per_m2": 2.82, "asymmetry": 0.18}, "C12": {"Vzz_1e21_V_per_m2": 3.22, "asymmetry": 0.71}, "C13": {"Vzz_1e21_V_per_m2": 4.17, "asymmetry": 0.69}, "C14": {"Vzz_1e21_V_per_m2": 0.74, "asymmetry": 0.3}, "C15": {"Vzz_1e21_V_per_m2": -0.113, "asymmetry": 0.66}, "C16": {"Vzz_1e21_V_per_m2": 4.08, "asymmetry": 0.69}, "C17": {"Vzz_1e21_V_per_m2": 0.61, "asymmetry": 0.58}, "O1": {"Vzz_1e21_V_per_m2": 10.1, "asymmetry": 0.98, "isotope": "17O", "quadrupole_coupling_size_MHz": 6.23, "highest_NQR_line_MHz": 1.66}, "O2": {"Vzz_1e21_V_per_m2": -10.4, "asymmetry": 0.91, "isotope": "17O", "quadrupole_coupling_size_MHz": 6.42, "highest_NQR_line_MHz": 1.72}, "Cl": {"Vzz_1e21_V_per_m2": 5.0, "asymmetry": 0.18, "isotope": "35Cl", "quadrupole_coupling_size_MHz": 9.88, "highest_NQR_line_MHz": 4.96}}}, "ground_state": {"method": "r²SCAN+rVV10", "program": "dft", "energy_above_hull_meV_per_atom": 193, "magnetic_order": "antiferromagnetic", "kind_of_order_is_decided_in_this_method": false}, "notes_on_the_results": {"notes": ["By Löwdin's projections, Cu's d orbitals hold 9.30 electrons, and dxy + dx²−y² − (dxz + dyz)/2 − dz² is −0.55, with z along the axis of Vzz. These counts move charge from anions to cations, so they compare only between sites with like neighbours, and to about 0.03 electron. A positive imbalance makes Vzz more positive, but uneven p orbitals, which aren't counted, often outweigh it.", "Where the asymmetry is near 1, Vzz's sign and axis say little.", "The remaining notes are on the crystal's structure and ground state.", "The magnetic order is undecided, since the lowest states are too close to rank with confidence."]}, "run_times": {"this_property": ["r²SCAN+rVV10 single point with electric field gradients (76 atoms, 60 k-points, spin-polarised): 3.0 min on 16 vCPUs (AMD EPYC).", "r²SCAN+rVV10 single point (76 atoms, 60 k-points, spin-polarised): 6.9 min on 16 vCPUs (Intel Xeon).", "Together these used 2.6 vCPU-hours."]}}